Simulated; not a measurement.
{"material": "amorphous SiO₂/largely crystalline HfO₂ with an oxide layer of 75% Nd and 25% Sm", "family": "dipole layers between amorphous silica and largely crystalline hafnia", "design": {"dopant": "Sm", "codopant": "Nd", "share": 75}, "added_cations_1e14_per_cm2": {"Nd": 5.44, "Sm": 1.81}, "method": "Learned potentials made this structure. NEP89 quenched the two films, and PET-MAD relaxed them, and then, with every mass set to 25 u, melted the middle of the stack at 5000 K, held it at 3200 K for 4.5 ps, cooled it to 1400 K in 9 ps and then to 100 K, and relaxed it. r²SCAN in our DFT code at 500 eV (PAW, Γ point, dipole correction) then relaxed it for up to 12 steps, towards 0.12 eV/Å. Atoms tagged 0 stayed where the potentials put them, and those tagged 2 moved as one body. The undoped stacks' and crystalline oxides' values were calculated beforehand in our DFT code, with the same PAW files. A threshold shift is the vacuum step of a blank, which is the same stack with a layer of HfO₂, less this stack's. The learned potential is poor for open 4f shells, so it melted La in place of Nd, and only the DFT relaxation tells the two apart. There Nd is trivalent, with its 4f electrons held in the core, so their levels are left out of the gap. The learned potential is poor for open 4f shells, so it melted Y in place of Sm, and only the DFT relaxation tells the two apart. There Sm is trivalent, with its 4f electrons held in the core, so their levels are left out of the gap.", "check_against_measurements": "This method missed its check: for six elements, differences between mean shifts were 0.32 V off, where 0.25 was allowed and predicting no change gives 0.44. That supports a large change's direction, and not its size. The other quantities are unchecked. No measured shift was compared for Nd. No measured shift was compared for Sm.", "limits": "There is no silicon channel, gate metal or fixed charge, and the layer was put at the interface by hand. The potentials have no explicit long-range electrostatics. PET-MAD's energies favour large dipoles more than r²SCAN's do, so it probably exaggerates differences between layers. The slab's free faces can set its gap. The melt's height is fixed by an assumed volume for each oxide, which the added thickness mostly repeats.", "note": "This is one small glass. Its step scatters from glass to glass by 0.6 to 1.2 V, depending on the layer, so only the mean of many is a prediction. A state's shares are as our DFT code divides it among the atoms, and another division would give other shares.", "caution": "Some of these results are doubtful; see the notes after them.", "zero_of_the_shifts": "The blank only adds HfO₂ to HfO₂, which should shift nothing, yet its vacuum step lies 0.26 ± 0.05 V from that of the stack with no layer, for an unknown cause. So the zero of these shifts is unsure by about that much, and those from the blank were mostly more negative than the measured ones.", "threshold_shift_of_all_cells_V": {"mean": -0.48, "standard_error": 0.07, "cells": 128, "mean_from_the_stack_with_no_layer": -0.215}, "r2SCAN": {"vacuum_step_hafnia_less_silica_eV": -0.19, "slab_gap_eV": 4.076, "highest_filled_state_shares": {"O": 0.94, "Si": 0.0, "Hf": 0.03, "Nd": 0.02, "Sm": 0.01}, "lowest_empty_state_shares": {"O": 0.65, "Si": 0.27, "Hf": 0.02, "Nd": 0.04, "Sm": 0.03}, "threshold_shift_V": -1.359, "largest_force_left_eV_per_angstrom": 0.273, "dopants": {"Nd": {"effective_coordination_number": 5.46, "oxygen_bond_angstrom": 2.4, "share_of_its_oxygens_on_Si": 0.54, "share_of_its_oxygens_on_Hf": 0.54}, "Sm": {"effective_coordination_number": 6.25, "oxygen_bond_angstrom": 2.362, "share_of_its_oxygens_on_Si": 0.5, "share_of_its_oxygens_on_Hf": 0.5}}, "Si_O_Si_bridges": 39, "oxygens_on_one_Si": 18, "O_O_bonds": 0}, "structure_from_the_learned_potentials": {"cell_angstrom": [10.5, 10.5, 30.0], "elements": "O O Si O O O O O O O Si O O O Si Si O O Si Si O O Si Si O O Si O Si Si O Si Si Si Si Si O Si Si O Si O Si O O O O O Si O O O O O O Si O O O O O O O Si O O Si O O O O O Hf O O Hf O O O O O Hf Hf Hf O Hf O O O O Hf O O O Hf O O Hf Hf O O O O O O O Hf O O O Hf Hf Hf O O O O O O O O Hf O O O Hf Hf Hf O Hf O Hf O O Hf O O O O Hf Hf Hf O O Nd Nd O O Nd Nd O O O Sm O O Nd Sm Nd O O O O O", "tags": "01011101001011010000100101111100011100000000010100001111011111011111100021121221221111222221221111221121121221112112212122112112122221121122122111111111111111111111", "positions_angstrom": [[8.918, 8.432, 8.645], [2.244, 6.778, 11.046], [9.775, 1.052, 7.412], [7.266, 9.318, 10.31], [9.705, 8.534, 11.24], [3.372, 9.176, 10.194], [4.837, 8.443, 8.243], [7.548, 6.692, 16.046], [6.283, 1.078, 8.859], [0.777, 1.049, 6.824], [8.977, 1.511, 12.13], [5.702, 6.305, 5.815], [10.22, 2.2, 11.307], [4.795, 6.847, 10.289], [7.134, 6.383, 6.687], [0.112, 9.555, 12.135], [3.78, 4.45, 5.56], [2.109, 9.531, 5.699], [1.842, 8.138, 6.541], [5.511, 2.351, 8.214], [6.766, 2.2, 19.122], [2.535, 3.349, 7.514], [4.111, 5.93, 6.211], [8.863, 5.148, 10.506], [6.579, 3.515, 7.991], [9.536, 0.122, 12.781], [0.5, 1.269, 10.221], [1.809, 4.714, 12.593], [6.633, 7.491, 14.893], [8.513, 8.257, 10.177], [4.159, 5.885, 7.835], [8.142, 3.76, 7.713], [2.794, 3.078, 9.083], [3.134, 3.965, 13.373], [1.58, 5.271, 11.048], [0.08, 3.734, 17.416], [8.94, 2.442, 7.112], [2.239, 0.499, 6.397], [9.228, 8.556, 7.055], [8.087, 7.658, 6.285], [5.133, 6.892, 8.678], [8.111, 5.044, 6.688], [3.501, 2.99, 6.249], [4.367, 2.756, 9.282], [4.866, 2.257, 6.739], [8.101, 4.674, 11.834], [2.849, 6.98, 5.892], [7.362, 1.976, 15.717], [3.508, 9.333, 8.573], [3.264, 0.193, 7.679], [6.653, 6.576, 8.229], [2.259, 8.384, 8.11], [1.128, 8.984, 13.216], [10.488, 5.349, 10.759], [8.189, 6.662, 10.342], [7.145, 2.537, 14.206], [0.204, 7.961, 6.597], [2.351, 4.38, 9.948], [5.306, 0.349, 11.164], [3.932, 8.176, 12.51], [5.945, 1.522, 13.733], [9.322, 4.401, 16.659], [8.663, 4.085, 9.224], [6.656, 0.361, 10.334], [0.973, 10.446, 11.029], [1.335, 3.42, 16.474], [3.568, 7.752, 11.021], [1.874, 1.886, 9.659], [5.314, 6.568, 14.503], [9.102, 10.183, 6.802], [2.8, 1.732, 5.467], [9.939, 0.973, 9.031], [10.311, 7.934, 24.107], [5.218, 10.354, 20.726], [6.466, 5.004, 18.701], [6.811, 2.686, 24.109], [1.49, 7.836, 20.657], [1.564, 3.979, 24.481], [3.311, 1.211, 22.719], [3.302, 10.258, 18.878], [10.309, 9.185, 22.523], [3.311, 2.684, 24.107], [5.02, 1.208, 19.186], [10.233, 9.032, 20.335], [2.775, 2.381, 13.726], [5.799, 0.702, 15.75], [8.561, 1.54, 24.533], [3.311, 6.462, 22.721], [6.812, 6.461, 22.721], [8.559, 9.229, 24.481], [8.561, 5.348, 23.008], [8.513, 10.206, 20.857], [10.312, 6.463, 22.717], [1.56, 1.538, 24.531], [1.568, 1.027, 19.005], [6.555, 7.861, 18.754], [3.302, 2.31, 18.795], [10.489, 3.776, 20.367], [3.311, 7.935, 24.108], [5.06, 1.538, 24.533], [0.09, 10.129, 18.704], [1.701, 0.745, 16.881], [10.31, 1.212, 22.721], [4.404, 4.297, 12.458], [7.555, 7.152, 13.567], [5.062, 6.788, 24.533], [5.016, 6.441, 19.229], [6.81, 9.184, 22.525], [10.31, 3.936, 22.527], [4.922, 2.594, 20.768], [6.921, 8.868, 20.466], [2.769, 2.067, 15.834], [6.812, 7.934, 24.108], [0.176, 7.541, 18.3], [5.036, 7.834, 20.771], [5.057, 3.979, 24.482], [8.557, 3.981, 24.483], [10.415, 2.544, 18.577], [6.811, 1.212, 22.721], [1.475, 5.125, 20.865], [8.563, 6.788, 24.533], [5.061, 0.098, 23.008], [3.289, 7.693, 18.869], [0.323, 4.92, 18.628], [3.311, 3.935, 22.523], [3.282, 3.678, 20.389], [6.643, 3.732, 20.317], [1.56, 0.099, 23.006], [4.814, 6.632, 17.177], [5.061, 5.349, 23.009], [5.06, 9.229, 24.481], [8.559, 0.1, 23.008], [6.81, 3.934, 22.525], [2.482, 8.323, 16.068], [3.296, 9.004, 20.462], [1.559, 9.229, 24.479], [1.58, 10.377, 20.845], [8.662, 7.71, 20.298], [3.311, 9.183, 22.524], [10.311, 2.685, 24.109], [1.662, 6.472, 19.207], [1.56, 5.349, 23.009], [1.56, 6.788, 24.533], [4.642, 2.403, 16.38], [3.858, 0.264, 12.757], [9.186, 5.525, 14.498], [8.54, 2.44, 13.365], [0.238, 6.935, 15.074], [0.489, 9.082, 16.483], [2.415, 7.054, 14.197], [3.246, 4.658, 14.839], [3.285, 5.146, 18.975], [7.788, 1.272, 11.068], [4.328, 8.754, 17.072], [5.662, 0.028, 17.628], [3.88, 0.252, 15.151], [5.378, 4.736, 16.199], [6.181, 5.568, 12.57], [8.456, 6.353, 18.267], [6.81, 4.142, 14.256], [8.584, 4.507, 20.598], [1.533, 2.516, 20.588], [5.06, 5.096, 20.876], [6.158, 9.0, 15.357]]}, "structure_after_r2SCAN": {"cell_angstrom": [10.5, 10.5, 30.0], "elements": "O O Si O O O O O O O Si O O O Si Si O O Si Si O O Si Si O O Si O Si Si O Si Si Si Si Si O Si Si O Si O Si O O O O O Si O O O O O O Si O O O O O O O Si O O Si O O O O O Hf O O Hf O O O O O Hf Hf Hf O Hf O O O O Hf O O O Hf O O Hf Hf O O O O O O O Hf O O O Hf Hf Hf O O O O O O O O Hf O O O Hf Hf Hf O Hf O Hf O O Hf O O O O Hf Hf Hf O O Nd Nd O O Nd Nd O O O Sm O O Nd Sm Nd O O O O O", "tags": "01011101001011010000100101111100011100000000010100001111011111011111100021121221221111222221221111221121121221112112212122112112122221121122122111111111111111111111", "positions_angstrom": [[8.918, 8.432, 8.645], [2.216, 6.76, 11.045], [9.775, 1.052, 7.412], [7.218, 9.292, 10.284], [9.663, 8.488, 11.201], [3.316, 9.176, 10.175], [4.837, 8.443, 8.243], [7.14, 6.535, 15.619], [6.283, 1.078, 8.859], [0.777, 1.049, 6.824], [8.922, 1.499, 12.065], [5.702, 6.305, 5.815], [10.196, 2.189, 11.295], [4.751, 6.859, 10.295], [7.134, 6.383, 6.687], [0.027, 9.539, 12.091], [3.78, 4.45, 5.56], [2.109, 9.531, 5.699], [1.842, 8.138, 6.541], [5.511, 2.351, 8.214], [6.295, 2.15, 18.674], [2.535, 3.349, 7.514], [4.111, 5.93, 6.211], [8.884, 5.169, 10.457], [6.579, 3.515, 7.991], [9.426, 0.09, 12.71], [0.497, 1.263, 10.224], [1.677, 4.63, 12.478], [6.323, 7.4, 14.459], [8.454, 8.236, 10.161], [4.159, 5.885, 7.835], [8.142, 3.76, 7.713], [2.794, 3.078, 9.083], [2.956, 3.737, 13.167], [1.546, 5.266, 10.966], [-0.475, 3.68, 16.801], [8.94, 2.442, 7.112], [2.239, 0.499, 6.397], [9.228, 8.556, 7.055], [8.087, 7.658, 6.285], [5.133, 6.892, 8.678], [8.111, 5.044, 6.688], [3.501, 2.99, 6.249], [4.367, 2.756, 9.282], [4.866, 2.257, 6.739], [8.196, 4.655, 11.803], [2.849, 6.98, 5.892], [7.242, 1.916, 15.57], [3.508, 9.333, 8.573], [3.264, 0.193, 7.679], [6.653, 6.576, 8.229], [2.259, 8.384, 8.11], [0.953, 8.982, 13.242], [10.489, 5.428, 10.603], [8.126, 6.634, 10.293], [7.007, 2.456, 14.058], [0.204, 7.961, 6.597], [2.337, 4.419, 9.858], [5.226, 0.294, 11.102], [3.723, 8.254, 12.519], [5.821, 1.408, 13.618], [8.749, 4.317, 16.073], [8.663, 4.085, 9.224], [6.59, 0.331, 10.328], [0.931, 10.417, 11.013], [0.819, 3.401, 15.902], [3.494, 7.784, 11.026], [1.875, 1.894, 9.681], [5.051, 6.425, 14.013], [9.102, 10.183, 6.802], [2.8, 1.732, 5.467], [9.939, 0.973, 9.031], [9.685, 7.92, 23.407], [4.553, 10.417, 20.114], [5.879, 4.95, 18.065], [6.184, 2.672, 23.41], [0.852, 7.841, 19.992], [0.937, 3.965, 23.781], [2.684, 1.197, 22.02], [2.799, 10.326, 18.212], [9.683, 9.171, 21.824], [2.684, 2.671, 23.407], [4.445, 1.295, 18.486], [9.597, 9.028, 19.637], [2.57, 2.174, 13.48], [5.712, 0.639, 15.644], [7.935, 1.526, 23.834], [2.684, 6.448, 22.022], [6.186, 6.447, 22.021], [7.933, 9.215, 23.782], [7.935, 5.334, 22.309], [7.922, 10.251, 20.162], [9.685, 6.449, 22.018], [0.933, 1.524, 23.832], [0.918, 0.986, 18.338], [5.949, 7.734, 18.08], [2.571, 2.376, 17.923], [9.867, 3.728, 19.716], [2.685, 7.921, 23.409], [4.434, 1.525, 23.833], [-0.494, 10.089, 17.97], [1.191, 0.722, 16.225], [9.684, 1.198, 22.021], [4.192, 4.065, 12.216], [7.308, 7.131, 13.176], [4.435, 6.775, 23.834], [4.395, 6.409, 18.594], [6.184, 9.17, 21.825], [9.684, 3.922, 21.827], [4.233, 2.627, 19.989], [6.238, 9.04, 19.646], [2.476, 2.118, 15.73], [6.186, 7.92, 23.408], [-0.467, 7.504, 17.642], [4.448, 7.894, 20.059], [4.43, 3.965, 23.782], [7.931, 3.967, 23.784], [9.807, 2.486, 17.938], [6.185, 1.198, 22.022], [0.842, 5.104, 20.19], [7.937, 6.774, 23.834], [4.434, 0.084, 22.309], [2.69, 7.676, 18.263], [-0.274, 4.87, 18.005], [2.684, 3.921, 21.824], [2.596, 3.702, 19.682], [6.055, 3.74, 19.699], [0.933, 0.085, 22.306], [4.184, 6.496, 16.518], [4.434, 5.335, 22.309], [4.434, 9.215, 23.782], [7.933, 0.086, 22.308], [6.184, 3.92, 21.826], [2.085, 8.306, 15.639], [2.694, 9.034, 19.781], [0.932, 9.215, 23.78], [0.959, 10.374, 20.135], [8.002, 7.787, 19.61], [2.685, 9.169, 21.824], [9.685, 2.671, 23.41], [1.036, 6.493, 18.548], [0.934, 5.335, 22.309], [0.933, 6.774, 23.834], [4.544, 2.215, 16.381], [3.774, 0.169, 12.754], [8.844, 5.462, 14.085], [8.439, 2.397, 13.292], [0.017, 6.776, 14.605], [0.076, 9.019, 15.752], [2.224, 6.826, 14.049], [3.108, 4.312, 14.687], [2.644, 5.146, 18.31], [7.737, 1.269, 11.005], [3.999, 8.749, 16.564], [5.577, -0.182, 17.509], [3.771, 0.208, 15.08], [5.2, 4.659, 15.794], [5.98, 5.425, 12.15], [7.918, 6.297, 17.821], [6.581, 4.021, 13.95], [7.985, 4.6, 19.912], [0.937, 2.49, 19.914], [4.424, 5.098, 20.208], [5.917, 8.913, 14.948]]}, "notes_on_the_results": {"known_limit": "Where our DFT code holds a lanthanide's 4f shell in the core, it uses pslibrary's PAW files with an added f projector. That projector was set by agreement with VASP, so a repeat in VASP isn't wholly independent. "}, "run_times": ["melt and quench of 2 cells with the learned potential PET-MAD, 64 runs (164 atoms): 2,916 to 4,838 s each on 4 vCPUs (AMD EPYC, Intel Xeon).", "r²SCAN relaxation in our DFT code, 128 runs (164 atoms): 154 to 1,115 s each on 16 vCPUs (AMD EPYC, Intel Xeon).", "HSE06 single point in our DFT code, 4 runs (164 atoms): 474 to 1,267 s each on 16 vCPUs (AMD EPYC, Intel Xeon)."]}